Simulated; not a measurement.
{"formula": "La5Mg4Zn4", "space_group": "I4/m", "property": "orbital make-up of the electronic states", "method": {"name": "r²SCAN, with Löwdin's projections of the states", "program": "our DFT code", "known_error": "In our tests on 61 crystals, our DFT code and VASP agreed within 0.05 eV on a centre and 1 point on a share nine times in ten, but another choice of orbitals often changes a share by 10 to 60% of itself, and typically moves a centre by 0.1 eV, or by 0.3 for an early metal's d and 0.7 for a metal's p."}, "notes": ["Our DFT code projects the states on free atoms' orbitals, made orthogonal by Löwdin's method, and our own script averages over energy, so counts and shares are approximate.", "A shell's centre is the mean energy of the middle 80% of its filled states, over all its element's atoms, and its marks are the means around their 10% and 90% points. Its count includes its share of the bonds, so a formally empty shell has one too.", "In our tests against measurement (in arXiv:1505.05245 and arXiv:2007.11150), r²SCAN put the d states of Zn and Cd 1.6 to 3.2 eV too high.", "Energies are from the Fermi level, and states are counted down to −12 eV, or −17 for La 5d and Zn 3d. A shell may have gaps between its marks, so its centre is a mean and needn't be a level. Weight in a distant band can pull a mark far out, and the centre too.", "Densities of states are of both spins, and are converged to about 5%, except beside narrow peaks and in dips. Those at the Fermi level are averaged over about 0.1 eV, so beside a steep edge they take in its tail.", "The rest of the states lies in shells that aren't named, such as most elements' outer s, or in no orbital, as between the atoms. Most metals' empty p shells aren't projected on, so their neighbours' counts and shares take in part of that weight.", "The d shell of La is wide enough to take in part of the neighbours' states, so its weight in the filled states and at the Fermi level can be too high.", "The f shell of La is empty in the free atom, so its count is mixed in from other states, and its weight in the filled states and at the Fermi level depends much on the projection."], "values": {"filled_shells": {"La 5d": {"electrons_per_atom": 2.6, "centre_eV": -1.18, "lower_mark_eV": -3.8, "upper_mark_eV": -0.2}, "La 4f": {"electrons_per_atom": 0.1, "centre_eV": -0.75, "lower_mark_eV": -3.2, "upper_mark_eV": -0.1}, "Zn 3d": {"electrons_per_atom": 9.9, "centre_eV": -7.11, "lower_mark_eV": -7.2, "upper_mark_eV": -7.1}}, "states_at_the_fermi_level_per_eV_per_atom": 0.78, "mean_states_per_eV_per_atom_in_ranges_from_the_fermi_level": {"−1.5 to 0 eV": 0.77, "−0.3 to 0 eV": 0.91, "0 to 0.3 eV": 0.84, "0 to 1.5 eV": 0.87}, "shares_at_the_fermi_level_percent": {"La 5d": 65, "La 4f": 6, "the rest": 29}, "states_at_the_fermi_level_per_eV_per_atom_of_its_element": {"La 5d": 1.31, "La 4f": 0.12, "Zn 3d": 0.01}}, "structure": {"cell": {"a": 12.092, "c": 4.688}, "sites": [["La", "2a", 0, 0, 0], ["La", "8h", 0.2893, 0.3628, 0], ["Mg", "8h", 0.1033, 0.5744, 0], ["Zn", "8h", 0.0531, 0.2585, 0]], "relaxed_in": "r²SCAN", "starting_structure": "a calculated one from the Alexandria database"}, "ground_state": {"method": "r²SCAN", "program": "our DFT code", "energy_above_hull_meV_per_atom": 40, "magnetic_order": "none"}, "notes_on_the_results": {"notes": ["Within 1.5 eV of the Fermi level the density of states, per eV and atom and averaged over about 0.1 eV, is highest (1.15) at −0.35 eV. Within 1.5 eV of the Fermi level it is lowest (0.42) at the lower end of that range."]}, "run_times": {"this_property": ["Our DFT code, r²SCAN single point with density of states (13 atoms, 8×8×8 k-mesh, 15×15×15 k-mesh for the density of states): 97 s on 16 vCPUs (AMD EPYC)."]}}